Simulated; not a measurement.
{"formula": "Fe(SeO3)F", "space_group": "P2_1/c", "property": "band gap", "method": {"name": "HSE06, without phonons or spin–orbit coupling", "program": "dft", "known_error": "In our tests on 44 magnetic insulators of 3d metals, HSE06 missed the measured gap, mostly an edge of absorption, by 0.7 eV on average, and was usually too wide."}, "notes": ["Whether the gap is direct is judged in the zone of the magnetic cell, which is twice as large as the crystal's primitive cell and folds its bands.", "Excitations within a partly filled d shell can absorb light far below this gap.", "The remaining notes are on the crystal's structure and ground state.", "r²SCAN+U can choose the wrong magnetic order, or give one to a crystal that really has none."], "structure": {"cell": {"a": 5.009, "b": 5.191, "c": 12.386, "beta": 105.5}, "sites": [["Fe", "4e", 0.1179, 0.2456, 0.0727], ["Se", "4e", 0.3184, 0.1437, 0.335], ["O", "4e", 0.0897, 0.0774, 0.21], ["O", "4e", 0.1127, 0.0612, 0.4243], ["O", "4e", 0.4823, 0.1255, 0.6522], ["F", "4e", 0.2371, 0.5644, 0.5075]], "relaxed_in": "r²SCAN+U (U = 2.5 eV on Fe)", "starting_structure": "a measured one from the Crystallography Open Database"}, "values": {"band_gap_eV": 3.75, "gap_type": "indirect, but nearly direct", "least_direct_gap_eV": 3.76, "sizes_of_the_largest_moments_within_atomic_spheres_μB": {"Fe": 4.04, "O": 0.1}}, "ground_state": {"method": "r²SCAN+U", "program": "dft", "energy_above_hull_meV_per_atom": 0, "band_gap_eV": 2.76, "magnetic_order": "antiferromagnetic"}, "run_times": {"this_property": ["HSE06 single point with band energies (48 atoms, 12 k-points, bands at 3 k-points, spin-polarised): 74 s on 32 vCPUs (AMD EPYC)."]}}